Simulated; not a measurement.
{"formula": "RbSF5", "space_group": "Pnma", "property": "relaxed structure and formation energy", "method": {"name": "r²SCAN", "program": "dft", "known_error": "On oxides and halides in our tests, it missed measured formation enthalpies by 0.07 eV per atom and volumes by 1% on average. Its competing phases and elements may have used one too. Put on one zero, their energies agreed within 0.13 meV per atom in nine of ten, but about one magnetic run in fifty ended in another state."}, "notes": ["The hull is built from a list of measured and predicted phases of these elements, in the same method. Most of those were relaxed by a learned potential and then loosely by DFT, which in a few left the potential's cell as it was.", "A label such as F1 counts that element's sites, in the structure's order.", "The formation energy is relative to bcc Rb, orthorhombic S₈ and F₂ molecules.", "Our list of phases has no other structure of this formula, so none was compared.", "The gap of a halide in r²SCAN is typically 25 to 35% too narrow, by our tests."], "structure": {"cell": {"a": 9.845, "b": 6.105, "c": 7.652}, "sites": [["Rb", "4c", 0.1581, 0.25, 0.1515], ["S", "4c", 0.0951, 0.25, 0.651], ["F", "4c", 0.2508, 0.25, 0.7138], ["F", "8d", 0.0746, 0.0447, 0.8123], ["F", "8d", 0.1469, 0.0508, 0.5029]], "relaxed_in": "r²SCAN", "before_relaxation": {"source": "a measured one from the Crystallography Open Database", "space_group": "Pnma", "cell": {"a": 9.903, "b": 6.141, "c": 7.761}, "sites": [["Rb", "4c", 0.154, 0.25, 0.1582], ["S", "4c", 0.0958, 0.25, 0.6604], ["F", "4c", 0.2427, 0.25, 0.7326], ["F", "8d", 0.0717, 0.0463, 0.811], ["F", "8d", 0.1495, 0.0559, 0.5186]]}}, "values": {"formation_energy_eV_per_atom": -2.135, "energy_above_hull_meV_per_atom": 0, "cohesive_energy_eV_per_atom": 3.29, "band_gap_eV": 5.38, "gap_is_direct": true, "least_direct_gap_eV": 5.38, "density_g_per_cm3": 3.07, "volume_Å3_per_atom": 16.43, "magnetic_order": "none", "dimensions_of_bonding": 3, "is_polar": false, "nearest_neighbours_Å": {"S–F": 1.61, "Rb–F": 2.89}, "neighbours": {"Rb": "13 F at 2.89 to 3.47 Å", "S": "5 F (1 at 1.61, 2 at 1.74 and 2 at 1.77 Å)", "F1": "1 S at 1.61 Å and 2 Rb at 3.22 Å", "F2": "1 S at 1.77 Å and 3 Rb (1 at 2.93, 1 at 3.00 and 1 at 3.42 Å)", "F3": "1 S at 1.74 Å and 2 Rb at 2.89 and 2.95 Å"}, "shortest_distances_of_other_pairs_Å": {"Rb–S": 3.87}, "lowest_mixture_of_other_formulas": [{"formula": "SF6", "space_group": "P-3m1", "share_of_atoms": 0.667, "formation_energy_eV_per_atom": -1.915, "structure_is_from": "the Materials Project"}, {"formula": "RbF", "space_group": "Fm-3m", "share_of_atoms": 0.286, "formation_energy_eV_per_atom": -2.87, "structure_is_from": "the Materials Project"}, {"formula": "S", "share_of_atoms": 0.048}], "energy_above_that_mixture_meV_per_atom": -38}, "measured": ["Measured at an unlisted temperature: a = 9.903 Å, b = 6.141 Å and c = 7.761 Å (Bittner et al., Zeitschrift für anorganische und allgemeine Chemie 557, 182, 1988; COD 1537804). The relaxed volume is 2.6% smaller. In the measured cell, the relaxed fractional coordinates put every atom within 0.17 Å of its measured place. One S atom's 5 nearest F in the measured crystal lie at a mean of 1.69 Å, and in the relaxed one the same atoms lie at a mean of 1.73 Å. Either the calculation or the measurement may be at fault, since published coordinates are often much less sure than the cell.", "Measured: volume 16.86 Å³/atom (diffraction)."], "notes_on_the_results": {"notes": ["DFT reaches this structure both by itself and after a learned potential has taken the relaxation's first steps. No distortion of lower symmetry was looked for, except any that an order of spins or orbitals brings, so the crystal may be unstable against one.", "The relaxed crystal is itself among the listed phases, one from the Materials Project, and the Materials Project or the COD lists a sample in its space group.", "No moments survive from a start with parallel spins.", "The band gap is direct, at Γ."]}, "run_times": {"relaxation_and_ground_state": ["r²SCAN single point, 2 runs (28 atoms, 24 k-points, spin-polarised): 23 to 24 s each on 4 vCPUs (AMD EPYC).", "r²SCAN single point (28 atoms, 80 k-points): 10 s on 16 vCPUs (AMD EPYC).", "r²SCAN relaxation, 2 runs (28 atoms): 11 s (18 k-points, 7 steps) and 13 s (24 k-points, 8 steps) on 16 vCPUs (AMD EPYC).", "r²SCAN single point with band energies (28 atoms, 24 k-points, bands at 57 k-points): 18 s on 16 vCPUs (AMD EPYC).", "r²SCAN single point with band energies (28 atoms, 24 k-points, bands at 4 k-points): 14 s on 4 vCPUs (AMD EPYC).", "Together these used 18 vCPU-minutes."]}}